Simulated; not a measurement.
{"material": "Sn on ZnS(110)", "family": "semiconductors under one contact", "design": {"semiconductor": "ZnS", "face": "(110)", "contact": "Sn"}, "name": "Sn on ZnS(110)", "semiconductor": "ZnS", "semiconductor_face": "(110)", "contact": "Sn", "contact_structure": "white tin", "contact_space_group": "I4_1/amd", "spin": "none, so any magnetic order is left out", "terminating_element": null, "segregated_element": null, "method": "Periodic cells of alternating semiconductor and contact, each with two interfaces and its own orientation of the contact, which takes the strain. The learned potential PET-MAD chose each cell's endings and arrangement. Our DFT code then relaxed all but the semiconductor's middle in r²SCAN (PAW, 480 eV). A barrier joins r²SCAN's Fermi level to the bulk's HSE06 band edges through the electrostatic potential in that middle, with spin–orbit coupling in the valence edge. It and the interface energy are means of the cell's two interfaces. The interface energy is against the bulk semiconductor and the strained contact, whose strain energy is the learned potential's, at the chemical potentials given, which are in the middle of any range that is left free, and against the pure element for any added atoms. That with no reservoir has each cell at the potentials that favour it least, of those that the two crystals allow. A relaxation has settled once its forces are under 0.12 eV/Å and the next step promises under 0.03 eV, or once they are under 0.35 eV/Å and two steps have gained under 0.03 eV.", "check_against_measurements": {"summary": "The calculated electron barriers were compared with 84 published values, for cleanly laid metals and a few silicides on 16 semiconductors, and their difference between two semiconductors under one contact was 0.42 eV off (root mean square), or 0.38 eV without two partly finished cases. Diamond, SiC, GaN and ZnO were then set aside, as their barriers had been 0.6 to 1.2 eV off in separate checks of changing the contact, and on the other eleven it was 0.30 eV off, against 0.58 eV for predicting none, with barriers that were 0.16 eV too low on average, and nearly 0.4 eV on ZnS, ZnTe and CdTe. The difference between two contacts on one III–V crystal was worse than predicting none, and so was that between two nitrides or other such compounds on Si or Ge. On Ge, counting a later comparison, six of the seven contacts that were calculated under 0.35 eV measure 0.49 to 0.60. The ordered alloys, InAs, GaSb, AlSb, AlP, BP, BAs, BeTe, CdSe, the polar faces of CdS, compound contacts on any of these but Si and Ge, hole barriers, interface energies and the effect of changing the face are unchecked.", "properties": {"electron barrier": {"bar": "missed, with an error in a change of 0.42 eV, against a bar of 0.40 and 1.50 for predicting no change, once two partly finished cases are counted", "least_change_taken_as_resolved": "0.45 eV"}}, "failed": {"a barrier's change between two contacts on one III–V crystal": "an error in a change of 0.22 eV, against a bar of 0.40 and 0.17 for predicting no change", "a barrier's change between two nitrides or other such compounds on Si or Ge": "an error in a change of 0.36 eV, against a bar of 0.40 and 0.26 for predicting no change"}}, "notes": ["every interface is clean and at 0 K; the search lets the outer 3 to 4 Å of each crystal mix, which for a reactive metal can take up most or all of the contact, as that may be only 11 Å thick", "the search is short and can miss the lowest arrangement, and the barriers have no image lowering or band bending", "the k-mesh is shifted to leave out the zone's centre, so states at a band's very edge aren't sampled; a negative barrier means that the Fermi level lies in the band, and its size is rough", "VASP supplied the band edges' small steps from the k-mesh to the true extrema, and the spin–orbit shift"], "caution": "Some of these results are doubtful; see the notes after them.", "electron_barrier_eV": 1.39, "hole_barrier_eV": 1.96, "hse06_band_gap_eV": 3.36, "interface_energy_J_per_m2": 0.5, "interface_energy_with_no_reservoir_J_per_m2": 1.13, "values_are": "means over the cells", "cells_without_a_result": 0, "barrier_standard_error_eV": 0.07, "barrier_standard_error_is": "from the 0.14 eV by which such a contact's cells usually scatter", "chemical_potentials_against_the_elements_eV": {"Zn": -0.98, "S": -0.98, "Sn": 0.0}, "cells": [{"contact_face": "(110)", "contact_strains_percent": [4.6, -1.3], "area_angstrom2": 82.1, "formula": "S52Sn46Zn45", "electron_barrier_eV": 1.43, "hole_barrier_eV": 1.93, "interface_energy_J_per_m2": 0.5, "rough_electron_barriers_at_the_semiconductors_upper_and_lower_faces_from_the_field_in_its_middle_eV": [1.55, 1.31], "k_mesh": [4, 2, 1], "largest_force_eV_per_angstrom": 0.098, "relaxation_settled": true, "thickest_mixed_layer_angstrom": 0.0, "contact_atoms": 46, "contact_atoms_over_3.6_angstrom_from_the_semiconductors": 36, "structure_from_the_learned_potential": {"lattice_angstrom": [[3.81, 5.388, 0.0], [-11.43, 5.388, 0.0], [3.825, -1.294, 40.996]], "species": ["Sn", "Sn", "Sn", "Sn", "Sn", "Sn", "Sn", "Sn", "Sn", "Sn", "Sn", "S", "S", "S", "S", "S", "S", "S", "S", "Zn", "Zn", "Zn", "Zn", "Zn", "Zn", "Zn", "Zn", "S", "S", "S", "S", "S", "S", "S", "S", "Zn", "Zn", "Zn", "Zn", "S", "S", "S", "S", "Zn", "Zn", "Zn", "Zn", "S", "S", "S", "S", "Zn", "Zn", "Zn", "Zn", "S", "S", "S", "S", "Zn", "Zn", "Zn", "Zn", "S", "S", "S", "S", "Zn", "Zn", "Zn", "Zn", "S", "S", "S", "S", "Zn", "Zn", "Zn", "Zn", "S", "S", "S", "S", "Zn", "Zn", "Zn", "Zn", "S", "S", "S", "S", "Zn", "Zn", "Zn", "Zn", "Zn", "Zn", "Zn", "Zn", "S", "S", "S", "S", "Zn", "S", "S", "S", "S", "Sn", "Sn", "Sn", "Sn", "Sn", "Sn", "Sn", "Sn", "Sn", "Sn", "Sn", "Sn", "Sn", "Sn", "Sn", "Sn", "Sn", "Sn", "Sn", "Sn", "Sn", "Sn", "Sn", "Sn", "Sn", "Sn", "Sn", "Sn", "Sn", "Sn", "Sn", "Sn", "Sn", "Sn", "Sn"], "cartesian_positions_angstrom": [[-4.027, 7.608, -15.724], [-7.896, 6.633, -15.607], [-5.003, 3.178, -15.412], [1.27, 4.818, -15.427], [-1.803, 3.95, -15.421], [-10.82, 5.851, -15.356], [-5.59, 5.896, -13.968], [-1.892, 2.497, -12.052], [-9.546, 7.877, -12.012], [-1.874, 7.802, -11.974], [-5.737, 7.941, -11.777], [-0.0, 4.168, -11.538], [-7.632, 9.578, -11.524], [-7.6, 4.139, -11.516], [-3.815, 4.131, -11.498], [-9.521, 6.756, -9.566], [-1.908, 1.366, -9.573], [-5.713, 6.721, -9.493], [-1.899, 6.727, -9.532], [-7.646, 5.362, -9.515], [0.018, 5.357, -9.531], [-7.631, 10.787, -9.515], [-3.782, 5.339, -9.51], [-1.899, 2.69, -7.648], [-9.524, 8.094, -7.638], [-1.9, 8.081, -7.626], [-5.718, 8.109, -7.594], [-7.62, 9.44, -7.626], [-7.615, 4.042, -7.616], [0.002, 4.039, -7.625], [-3.808, 4.032, -7.608], [-5.713, 6.734, -5.721], [-1.902, 6.736, -5.726], [-9.524, 6.742, -5.735], [-1.905, 1.354, -5.734], [-7.623, 5.393, -5.702], [-3.803, 5.388, -5.704], [-0.002, 0.007, -5.706], [0.005, 5.386, -5.712], [-7.62, 4.041, -3.81], [-3.81, 4.041, -3.81], [-7.62, 9.429, -3.81], [0.0, 4.041, -3.81], [-5.715, 8.082, -3.81], [-5.715, 2.694, -3.81], [-9.525, 8.082, -3.81], [-1.905, 2.694, -3.81], [-5.715, 6.735, -1.905], [-1.905, 6.735, -1.905], [-9.525, 6.735, -1.905], [-1.905, 1.347, -1.905], [-7.62, 5.388, -1.905], [-3.81, 5.388, -1.905], [0.0, 0.0, -1.905], [0.0, 5.388, -1.905], [-7.62, 4.041, 0.0], [-3.81, 4.041, 0.0], [-7.62, 9.429, 0.0], [0.0, 4.041, 0.0], [-5.715, 8.082, 0.0], [-5.715, 2.694, 0.0], [-9.525, 8.082, 0.0], [-1.905, 2.694, 0.0], [-5.715, 6.735, 1.905], [-1.905, 6.735, 1.905], [-9.525, 6.735, 1.905], [-1.905, 1.347, 1.905], [-7.62, 5.388, 1.905], [-3.81, 5.388, 1.905], [0.0, 0.0, 1.905], [0.0, 5.388, 1.905], [-7.62, 4.041, 3.81], [-3.81, 4.041, 3.81], [-7.62, 9.429, 3.81], [0.0, 4.041, 3.81], [-5.715, 8.082, 3.81], [-5.715, 2.694, 3.81], [1.905, 2.694, 3.81], [-1.905, 2.694, 3.81], [-5.716, 6.73, 5.722], [-1.905, 6.733, 5.725], [-9.523, 6.733, 5.726], [-1.899, 1.344, 5.712], [-7.622, 5.382, 5.718], [-3.81, 5.385, 5.712], [0.004, -0.005, 5.717], [0.006, 5.388, 5.712], [-3.809, 4.021, 7.614], [0.014, 4.04, 7.617], [-7.627, 4.027, 7.626], [-7.615, 9.423, 7.627], [-1.913, 8.082, 7.626], [-1.885, 2.69, 7.61], [-5.721, 8.076, 7.624], [-9.518, 8.078, 7.636], [-3.836, 5.372, 9.494], [0.043, 5.364, 9.531], [-7.608, 10.742, 9.541], [-7.627, 5.32, 9.559], [-1.908, 6.708, 9.532], [-5.735, 6.72, 9.533], [-1.877, 1.35, 9.512], [-9.512, 6.725, 9.548], [-1.774, 2.765, 11.346], [-3.783, 4.007, 11.423], [0.012, 4.201, 11.516], [-7.626, 4.1, 11.56], [-7.646, 9.57, 11.546], [-1.952, 7.761, 11.959], [-9.574, 7.874, 11.958], [-5.774, 7.848, 11.958], [-3.887, 5.477, 13.748], [-1.392, 1.444, 13.704], [-7.77, 7.078, 15.198], [-1.753, 4.052, 15.119], [-5.409, 3.517, 15.394], [0.791, 5.344, 15.554], [-10.654, 6.367, 15.58], [-4.48, 8.084, 15.465], [-6.715, 9.294, 17.169], [-0.855, 6.929, 17.507], [1.748, 3.244, 17.348], [-7.16, 5.132, 17.374], [-3.976, 5.699, 17.215], [-1.526, 2.225, 17.426], [-6.707, 3.01, 19.468], [-0.812, 0.166, 19.502], [-5.827, 7.378, 19.34], [-3.406, 3.793, 19.451], [-0.325, 4.636, 19.464], [-9.222, 6.491, 19.459], [-7.956, 8.57, 21.354], [-2.359, 6.09, 21.477], [0.184, 2.452, 21.544], [-8.773, 4.293, 21.503], [-5.491, 5.143, 21.399], [-2.907, 1.488, 21.461], [-4.208, 7.707, 23.666], [1.588, 4.711, 23.463], [-7.415, 6.671, 23.615], [-4.981, 3.091, 23.552], [-1.724, 4.016, 23.555], [-10.549, 5.811, 23.706]]}, "structure_relaxed_in_r2scan": {"lattice_angstrom": [[3.81, 5.388, 0.0], [-11.43, 5.388, 0.0], [3.803, -1.376, 41.053]], "species": ["Sn", "Sn", "Sn", "Sn", "Sn", "Sn", "Sn", "Sn", "Sn", "Sn", "Sn", "S", "S", "S", "S", "S", "S", "S", "S", "Zn", "Zn", "Zn", "Zn", "Zn", "Zn", "Zn", "Zn", "S", "S", "S", "S", "S", "S", "S", "S", "Zn", "Zn", "Zn", "Zn", "S", "S", "S", "S", "Zn", "Zn", "Zn", "Zn", "S", "S", "S", "S", "Zn", "Zn", "Zn", "Zn", "S", "S", "S", "S", "Zn", "Zn", "Zn", "Zn", "S", "S", "S", "S", "Zn", "Zn", "Zn", "Zn", "S", "S", "S", "S", "Zn", "Zn", "Zn", "Zn", "S", "S", "S", "S", "Zn", "Zn", "Zn", "Zn", "S", "S", "S", "S", "Zn", "Zn", "Zn", "Zn", "Zn", "Zn", "Zn", "Zn", "S", "S", "S", "S", "Zn", "S", "S", "S", "S", "Sn", "Sn", "Sn", "Sn", "Sn", "Sn", "Sn", "Sn", "Sn", "Sn", "Sn", "Sn", "Sn", "Sn", "Sn", "Sn", "Sn", "Sn", "Sn", "Sn", "Sn", "Sn", "Sn", "Sn", "Sn", "Sn", "Sn", "Sn", "Sn", "Sn", "Sn", "Sn", "Sn", "Sn", "Sn"], "cartesian_positions_angstrom": [[-4.051, 7.534, -15.804], [-7.892, 6.616, -15.624], [-5.019, 3.109, -15.462], [1.275, 4.812, -15.288], [-1.747, 3.983, -15.449], [-10.81, 5.908, -15.306], [-5.578, 5.783, -14.027], [-1.891, 2.515, -12.053], [-9.55, 7.915, -12.012], [-1.887, 7.803, -11.98], [-5.75, 7.956, -11.807], [-0.012, 4.191, -11.524], [-7.639, 9.61, -11.534], [-7.603, 4.147, -11.525], [-3.817, 4.138, -11.506], [-9.519, 6.753, -9.555], [-1.91, 1.368, -9.559], [-5.712, 6.724, -9.499], [-1.904, 6.723, -9.509], [-7.64, 5.356, -9.526], [0.013, 5.359, -9.521], [-7.631, 10.787, -9.519], [-3.785, 5.33, -9.519], [-1.902, 2.688, -7.646], [-9.521, 8.086, -7.64], [-1.905, 8.077, -7.622], [-5.718, 8.101, -7.604], [-7.619, 9.438, -7.621], [-7.618, 4.042, -7.613], [0.003, 4.034, -7.612], [-3.812, 4.03, -7.601], [-5.714, 6.736, -5.715], [-1.904, 6.734, -5.713], [-9.523, 6.74, -5.724], [-1.905, 1.351, -5.722], [-7.623, 5.394, -5.709], [-3.806, 5.389, -5.709], [-0.001, 0.006, -5.711], [0.004, 5.387, -5.714], [-7.62, 4.041, -3.81], [-3.81, 4.041, -3.81], [-7.62, 9.429, -3.81], [0.0, 4.041, -3.81], [-5.715, 8.082, -3.81], [-5.715, 2.694, -3.81], [-9.525, 8.082, -3.81], [-1.905, 2.694, -3.81], [-5.715, 6.735, -1.905], [-1.905, 6.735, -1.905], [-9.525, 6.735, -1.905], [-1.905, 1.347, -1.905], [-7.62, 5.388, -1.905], [-3.81, 5.388, -1.905], [0.0, 0.0, -1.905], [0.0, 5.388, -1.905], [-7.62, 4.041, 0.0], [-3.81, 4.041, 0.0], [-7.62, 9.429, 0.0], [0.0, 4.041, 0.0], [-5.715, 8.082, 0.0], [-5.715, 2.694, 0.0], [-9.525, 8.082, 0.0], [-1.905, 2.694, 0.0], [-5.715, 6.735, 1.905], [-1.905, 6.735, 1.905], [-9.525, 6.735, 1.905], [-1.905, 1.347, 1.905], [-7.62, 5.388, 1.905], [-3.81, 5.388, 1.905], [0.0, 0.0, 1.905], [0.0, 5.388, 1.905], [-7.62, 4.041, 3.81], [-3.81, 4.041, 3.81], [-7.62, 9.429, 3.81], [0.0, 4.041, 3.81], [-5.715, 8.082, 3.81], [-5.715, 2.694, 3.81], [1.905, 2.694, 3.81], [-1.905, 2.694, 3.81], [-5.715, 6.734, 5.716], [-1.901, 6.735, 5.713], [-9.52, 6.736, 5.718], [-1.895, 1.345, 5.704], [-7.62, 5.385, 5.724], [-3.808, 5.394, 5.708], [0.008, -0.003, 5.723], [0.008, 5.392, 5.714], [-3.802, 4.029, 7.591], [0.02, 4.049, 7.61], [-7.621, 4.03, 7.623], [-7.608, 9.424, 7.624], [-1.904, 8.086, 7.623], [-1.88, 2.7, 7.604], [-5.716, 8.071, 7.636], [-9.513, 8.081, 7.635], [-3.822, 5.38, 9.476], [0.048, 5.383, 9.526], [-7.596, 10.744, 9.549], [-7.609, 5.315, 9.57], [-1.901, 6.722, 9.511], [-5.722, 6.725, 9.539], [-1.862, 1.358, 9.493], [-9.496, 6.726, 9.531], [-1.755, 2.769, 11.335], [-3.75, 4.002, 11.367], [0.022, 4.225, 11.501], [-7.595, 4.116, 11.572], [-7.641, 9.611, 11.568], [-1.911, 7.773, 11.967], [-9.564, 7.906, 11.935], [-5.76, 7.889, 11.995], [-3.904, 5.536, 13.624], [-1.447, 1.512, 13.701], [-7.801, 7.099, 15.163], [-1.851, 4.128, 15.162], [-5.394, 3.546, 15.345], [0.745, 5.415, 15.562], [-10.691, 6.385, 15.522], [-4.493, 8.164, 15.415], [-6.722, 9.297, 17.082], [-0.952, 6.961, 17.551], [1.685, 3.248, 17.329], [-7.202, 5.098, 17.336], [-3.957, 5.709, 17.126], [-1.493, 2.194, 17.372], [-6.782, 2.961, 19.485], [-0.786, 0.154, 19.575], [-5.825, 7.348, 19.348], [-3.366, 3.771, 19.452], [-0.364, 4.619, 19.557], [-9.254, 6.476, 19.503], [-7.906, 8.53, 21.331], [-2.36, 6.108, 21.478], [0.227, 2.426, 21.585], [-8.773, 4.302, 21.59], [-5.473, 5.055, 21.309], [-2.897, 1.505, 21.47], [-4.25, 7.712, 23.85], [1.717, 4.692, 23.465], [-7.355, 6.698, 23.683], [-5.001, 3.029, 23.572], [-1.835, 3.939, 23.64], [-10.55, 5.73, 23.889]]}}, {"contact_face": "(110)", "contact_strains_percent": [4.6, -1.3], "area_angstrom2": 82.1, "formula": "S53Sn48Zn45", "electron_barrier_eV": 1.26, "hole_barrier_eV": 2.1, "interface_energy_J_per_m2": 0.52, "rough_electron_barriers_at_the_semiconductors_upper_and_lower_faces_from_the_field_in_its_middle_eV": [1.4, 1.12], "k_mesh": [4, 2, 1], "largest_force_eV_per_angstrom": 0.088, "relaxation_settled": true, "thickest_mixed_layer_angstrom": 1.5, "contact_atoms": 48, "contact_atoms_over_3.6_angstrom_from_the_semiconductors": 37, "structure_from_the_learned_potential": {"lattice_angstrom": [[3.81, 5.388, 0.0], [-11.43, 5.388, 0.0], [-3.399, 3.473, 42.054]], "species": ["Sn", "Sn", "Sn", "Sn", "Sn", "Sn", "Sn", "Sn", "Sn", "Sn", "Sn", "Sn", "S", "S", "S", "S", "S", "S", "S", "S", "Zn", "Zn", "Zn", "Zn", "Zn", "Zn", "Zn", "Zn", "S", "S", "S", "S", "S", "S", "S", "S", "Zn", "Zn", "Zn", "Zn", "S", "S", "S", "S", "Zn", "Zn", "Zn", "Zn", "S", "S", "S", "S", "Zn", "Zn", "Zn", "Zn", "S", "S", "S", "S", "Zn", "Zn", "Zn", "Zn", "S", "S", "S", "S", "Zn", "Zn", "Zn", "Zn", "S", "S", "S", "S", "Zn", "Zn", "Zn", "Zn", "S", "S", "S", "S", "Zn", "Zn", "Zn", "Zn", "S", "S", "S", "S", "Zn", "Zn", "Zn", "Zn", "Zn", "Zn", "Zn", "Zn", "S", "S", "S", "S", "S", "S", "S", "S", "Zn", "Sn", "Sn", "Sn", "S", "Sn", "Sn", "Sn", "Sn", "Sn", "Sn", "Sn", "Sn", "Sn", "Sn", "Sn", "Sn", "Sn", "Sn", "Sn", "Sn", "Sn", "Sn", "Sn", "Sn", "Sn", "Sn", "Sn", "Sn", "Sn", "Sn", "Sn", "Sn", "Sn", "Sn", "Sn", "Sn", "Sn"], "cartesian_positions_angstrom": [[-3.82, 2.697, -15.981], [-4.499, 8.971, -15.927], [-6.598, 5.928, -16.021], [2.812, 5.828, -15.942], [0.753, 2.903, -15.698], [-2.164, 5.128, -15.819], [-4.401, 6.569, -14.22], [0.312, 5.68, -14.146], [-9.5, 7.8, -11.989], [-5.706, 7.963, -11.842], [-1.925, 2.424, -11.949], [-1.902, 7.832, -11.981], [-7.657, 9.58, -11.542], [-3.8, 4.138, -11.532], [-7.586, 4.191, -11.517], [0.017, 4.057, -11.431], [-9.518, 6.733, -9.55], [-5.698, 6.747, -9.521], [-1.899, 6.733, -9.554], [-1.912, 1.343, -9.534], [-7.618, 10.753, -9.522], [-3.796, 5.348, -9.539], [-0.0, 5.358, -9.49], [-7.612, 5.366, -9.513], [-9.521, 8.086, -7.632], [-5.707, 8.105, -7.608], [-1.908, 2.703, -7.618], [-1.899, 8.086, -7.631], [-7.618, 9.433, -7.623], [-3.809, 4.043, -7.626], [-7.608, 4.045, -7.615], [0.001, 4.033, -7.604], [-5.71, 6.738, -5.727], [-1.903, 6.738, -5.734], [-9.522, 6.737, -5.732], [-1.906, 1.348, -5.729], [-7.616, 5.393, -5.699], [-3.806, 5.388, -5.705], [0.002, 0.003, -5.703], [0.001, 5.39, -5.698], [-7.62, 4.041, -3.81], [-3.81, 4.041, -3.81], [-7.62, 9.429, -3.81], [0.0, 4.041, -3.81], [-5.715, 8.082, -3.81], [-5.715, 2.694, -3.81], [-9.525, 8.082, -3.81], [-1.905, 2.694, -3.81], [-5.715, 6.735, -1.905], [-1.905, 6.735, -1.905], [-9.525, 6.735, -1.905], [-1.905, 1.347, -1.905], [-7.62, 5.388, -1.905], [-3.81, 5.388, -1.905], [0.0, 0.0, -1.905], [0.0, 5.388, -1.905], [-7.62, 4.041, 0.0], [-3.81, 4.041, 0.0], [-7.62, 9.429, 0.0], [0.0, 4.041, 0.0], [-5.715, 8.082, 0.0], [-5.715, 2.694, 0.0], [-9.525, 8.082, 0.0], [-1.905, 2.694, 0.0], [-5.715, 6.735, 1.905], [-1.905, 6.735, 1.905], [-9.525, 6.735, 1.905], [-1.905, 1.347, 1.905], [-7.62, 5.388, 1.905], [-3.81, 5.388, 1.905], [0.0, 0.0, 1.905], [0.0, 5.388, 1.905], [-7.62, 4.041, 3.81], [-3.81, 4.041, 3.81], [-7.62, 9.429, 3.81], [0.0, 4.041, 3.81], [-5.715, 8.082, 3.81], [-5.715, 2.694, 3.81], [1.905, 2.694, 3.81], [-1.905, 2.694, 3.81], [-5.717, 6.739, 5.74], [-1.913, 6.741, 5.728], [-9.52, 6.73, 5.718], [-1.905, 1.343, 5.712], [-7.616, 5.379, 5.724], [-3.817, 5.39, 5.712], [0.005, -0.001, 5.706], [-0.006, 5.399, 5.693], [-0.007, 4.025, 7.578], [-7.604, 9.416, 7.607], [-3.823, 4.047, 7.624], [-7.627, 4.039, 7.655], [-9.516, 8.097, 7.6], [-1.923, 2.707, 7.598], [-1.912, 8.088, 7.632], [-5.711, 8.049, 7.676], [-0.024, 5.361, 9.459], [-7.63, 10.75, 9.497], [-3.825, 5.328, 9.565], [-7.595, 5.382, 9.553], [-9.514, 6.736, 9.508], [-1.92, 1.324, 9.474], [-1.93, 6.723, 9.538], [-5.706, 6.737, 9.628], [-0.043, 4.107, 11.416], [-3.797, 4.057, 11.511], [-7.567, 9.609, 11.499], [-7.657, 4.083, 11.536], [-5.783, 8.119, 11.55], [-9.446, 7.974, 11.835], [-1.897, 2.383, 11.91], [-1.889, 7.78, 11.991], [-5.902, 6.796, 13.518], [-8.171, 5.691, 13.676], [1.614, 4.592, 14.426], [-4.624, 3.286, 15.074], [-5.111, 6.939, 16.05], [-1.65, 3.218, 15.377], [-7.404, 10.508, 16.025], [-7.35, 3.998, 16.064], [-4.422, 0.527, 16.043], [-9.704, 7.613, 16.164], [-0.699, 2.133, 18.018], [1.469, 4.948, 17.879], [-3.183, 5.079, 17.494], [-7.525, 6.495, 17.802], [-5.335, 2.942, 18.191], [-6.007, 9.346, 18.342], [-5.954, 5.296, 20.108], [-4.051, 7.697, 19.938], [-8.594, 8.768, 20.117], [-1.542, 4.35, 20.066], [-10.394, 6.343, 20.209], [-3.504, 1.521, 20.104], [0.266, 3.376, 22.312], [2.401, 5.844, 21.994], [-2.045, 6.835, 22.096], [-6.56, 7.77, 22.11], [-3.877, 4.08, 22.013], [-8.398, 4.818, 21.885], [-4.823, 6.243, 24.092], [-6.875, 3.52, 24.264], [-11.25, 4.579, 24.268], [-0.448, 5.613, 24.446], [-9.264, 7.087, 24.082], [-2.391, 2.536, 24.244]]}, "structure_relaxed_in_r2scan": {"lattice_angstrom": [[3.81, 5.388, 0.0], [-11.43, 5.388, 0.0], [-3.411, 3.306, 42.065]], "species": ["Sn", "Sn", "Sn", "Sn", "Sn", "Sn", "Sn", "Sn", "Sn", "Sn", "Sn", "Sn", "S", "S", "S", "S", "S", "S", "S", "S", "Zn", "Zn", "Zn", "Zn", "Zn", "Zn", "Zn", "Zn", "S", "S", "S", "S", "S", "S", "S", "S", "Zn", "Zn", "Zn", "Zn", "S", "S", "S", "S", "Zn", "Zn", "Zn", "Zn", "S", "S", "S", "S", "Zn", "Zn", "Zn", "Zn", "S", "S", "S", "S", "Zn", "Zn", "Zn", "Zn", "S", "S", "S", "S", "Zn", "Zn", "Zn", "Zn", "S", "S", "S", "S", "Zn", "Zn", "Zn", "Zn", "S", "S", "S", "S", "Zn", "Zn", "Zn", "Zn", "S", "S", "S", "S", "Zn", "Zn", "Zn", "Zn", "Zn", "Zn", "Zn", "Zn", "S", "S", "S", "S", "S", "S", "S", "S", "Zn", "Sn", "Sn", "Sn", "S", "Sn", "Sn", "Sn", "Sn", "Sn", "Sn", "Sn", "Sn", "Sn", "Sn", "Sn", "Sn", "Sn", "Sn", "Sn", "Sn", "Sn", "Sn", "Sn", "Sn", "Sn", "Sn", "Sn", "Sn", "Sn", "Sn", "Sn", "Sn", "Sn", "Sn", "Sn", "Sn", "Sn"], "cartesian_positions_angstrom": [[-3.828, 2.766, -15.775], [-4.481, 9.18, -15.762], [-6.553, 6.111, -15.902], [2.818, 4.98, -15.782], [0.572, 2.35, -15.637], [-2.094, 5.156, -15.872], [-4.221, 6.618, -14.302], [0.303, 5.524, -14.235], [-9.485, 7.841, -11.985], [-5.748, 7.948, -11.866], [-1.913, 2.447, -11.982], [-1.912, 7.855, -11.979], [-7.658, 9.64, -11.562], [-3.797, 4.159, -11.552], [-7.61, 4.18, -11.517], [0.019, 4.1, -11.461], [-9.513, 6.743, -9.531], [-5.7, 6.735, -9.507], [-1.901, 6.737, -9.546], [-1.914, 1.368, -9.533], [-7.625, 10.769, -9.535], [-3.794, 5.34, -9.551], [0.008, 5.37, -9.503], [-7.616, 5.358, -9.522], [-9.518, 8.091, -7.63], [-5.711, 8.097, -7.612], [-1.907, 2.708, -7.623], [-1.903, 8.084, -7.634], [-7.616, 9.439, -7.625], [-3.812, 4.045, -7.621], [-7.613, 4.043, -7.61], [0.002, 4.041, -7.605], [-5.713, 6.738, -5.716], [-1.903, 6.739, -5.724], [-9.522, 6.74, -5.722], [-1.903, 1.351, -5.721], [-7.618, 5.393, -5.707], [-3.808, 5.391, -5.712], [0.002, 0.004, -5.712], [0.002, 5.394, -5.705], [-7.62, 4.041, -3.81], [-3.81, 4.041, -3.81], [-7.62, 9.429, -3.81], [0.0, 4.041, -3.81], [-5.715, 8.082, -3.81], [-5.715, 2.694, -3.81], [-9.525, 8.082, -3.81], [-1.905, 2.694, -3.81], [-5.715, 6.735, -1.905], [-1.905, 6.735, -1.905], [-9.525, 6.735, -1.905], [-1.905, 1.347, -1.905], [-7.62, 5.388, -1.905], [-3.81, 5.388, -1.905], [0.0, 0.0, -1.905], [0.0, 5.388, -1.905], [-7.62, 4.041, 0.0], [-3.81, 4.041, 0.0], [-7.62, 9.429, 0.0], [0.0, 4.041, 0.0], [-5.715, 8.082, 0.0], [-5.715, 2.694, 0.0], [-9.525, 8.082, 0.0], [-1.905, 2.694, 0.0], [-5.715, 6.735, 1.905], [-1.905, 6.735, 1.905], [-9.525, 6.735, 1.905], [-1.905, 1.347, 1.905], [-7.62, 5.388, 1.905], [-3.81, 5.388, 1.905], [0.0, 0.0, 1.905], [0.0, 5.388, 1.905], [-7.62, 4.041, 3.81], [-3.81, 4.041, 3.81], [-7.62, 9.429, 3.81], [0.0, 4.041, 3.81], [-5.715, 8.082, 3.81], [-5.715, 2.694, 3.81], [1.905, 2.694, 3.81], [-1.905, 2.694, 3.81], [-5.728, 6.739, 5.73], [-1.923, 6.74, 5.716], [-9.532, 6.732, 5.71], [-1.914, 1.343, 5.705], [-7.63, 5.383, 5.727], [-3.827, 5.391, 5.718], [-0.005, -0.003, 5.718], [-0.015, 5.4, 5.7], [-0.022, 4.024, 7.573], [-7.625, 9.417, 7.61], [-3.843, 4.039, 7.615], [-7.655, 4.047, 7.644], [-9.533, 8.087, 7.612], [-1.937, 2.701, 7.607], [-1.943, 8.096, 7.623], [-5.731, 8.049, 7.676], [-0.061, 5.369, 9.452], [-7.65, 10.745, 9.518], [-3.856, 5.323, 9.564], [-7.635, 5.384, 9.56], [-9.548, 6.747, 9.516], [-1.945, 1.324, 9.477], [-1.967, 6.726, 9.503], [-5.738, 6.732, 9.609], [-0.13, 4.186, 11.434], [-3.844, 4.061, 11.515], [-7.603, 9.591, 11.511], [-7.678, 4.053, 11.509], [-5.813, 8.119, 11.541], [-9.546, 8.007, 11.888], [-1.931, 2.416, 11.913], [-1.929, 7.763, 11.973], [-5.852, 6.719, 13.435], [-8.157, 5.699, 13.684], [1.652, 4.763, 14.369], [-4.669, 3.361, 15.117], [-5.106, 6.802, 15.941], [-1.766, 3.333, 15.514], [-7.469, 10.61, 16.079], [-7.431, 3.998, 16.038], [-4.391, 0.569, 16.022], [-9.628, 7.642, 15.944], [-0.674, 2.155, 18.054], [1.392, 4.828, 17.888], [-3.201, 5.11, 17.706], [-7.553, 6.617, 17.743], [-5.451, 2.856, 18.195], [-5.874, 9.294, 18.187], [-5.906, 5.322, 20.043], [-4.035, 7.854, 20.18], [-8.431, 8.771, 20.156], [-1.397, 4.427, 20.166], [-10.4, 6.219, 20.259], [-3.334, 1.651, 20.036], [0.435, 3.193, 22.192], [2.263, 5.763, 22.092], [-1.902, 6.821, 22.14], [-6.533, 7.722, 22.234], [-3.867, 4.078, 22.021], [-8.318, 4.946, 22.023], [-4.783, 6.186, 24.19], [-6.634, 3.661, 24.375], [-11.15, 4.619, 24.303], [-0.389, 5.692, 24.62], [-9.222, 7.084, 24.287], [-2.071, 2.779, 24.184]]}}, {"contact_face": "(211)", "contact_strains_percent": [5.0, -4.1], "area_angstrom2": 82.1, "formula": "S52Sn40Zn46", "electron_barrier_eV": 1.38, "hole_barrier_eV": 1.98, "interface_energy_J_per_m2": 0.5, "rough_electron_barriers_at_the_semiconductors_upper_and_lower_faces_from_the_field_in_its_middle_eV": [1.49, 1.27], "k_mesh": [4, 2, 1], "largest_force_eV_per_angstrom": 0.093, "relaxation_settled": true, "thickest_mixed_layer_angstrom": 0.0, "contact_atoms": 40, "contact_atoms_over_3.6_angstrom_from_the_semiconductors": 30, "structure_from_the_learned_potential": {"lattice_angstrom": [[3.81, 5.388, 0.0], [-11.43, 5.388, 0.0], [-0.612, -1.615, 39.156]], "species": ["Sn", "Sn", "Sn", "Sn", "Sn", "Sn", "Sn", "Sn", "Sn", "Sn", "Sn", "S", "S", "S", "S", "S", "S", "S", "S", "Zn", "Zn", "Zn", "Zn", "Zn", "Zn", "Zn", "Zn", "S", "S", "S", "S", "S", "S", "S", "S", "Zn", "Zn", "Zn", "Zn", "S", "S", "S", "S", "Zn", "Zn", "Zn", "Zn", "S", "S", "S", "S", "Zn", "Zn", "Zn", "Zn", "S", "S", "S", "S", "Zn", "Zn", "Zn", "Zn", "S", "S", "S", "S", "Zn", "Zn", "Zn", "Zn", "S", "S", "S", "S", "Zn", "Zn", "Zn", "Zn", "S", "S", "S", "S", "Zn", "Zn", "Zn", "Zn", "S", "S", "S", "S", "Zn", "Zn", "Zn", "Zn", "Zn", "Zn", "S", "S", "Zn", "Zn", "S", "S", "S", "Zn", "Zn", "S", "S", "S", "Sn", "Sn", "Sn", "Sn", "Sn", "Sn", "Sn", "Sn", "Sn", "Sn", "Sn", "Sn", "Sn", "Sn", "Sn", "Sn", "Sn", "Sn", "Sn", "Sn", "Sn", "Sn", "Sn", "Sn", "Sn", "Sn", "Sn", "Sn", "Sn"], "cartesian_positions_angstrom": [[-0.526, 4.999, -14.571], [2.342, 4.846, -15.421], [-6.396, 6.065, -15.179], [-4.645, 9.308, -15.087], [0.051, 1.997, -14.966], [-4.045, 2.682, -15.319], [-3.594, 5.354, -14.051], [-9.494, 7.842, -11.984], [-1.888, 2.34, -11.954], [-5.738, 7.936, -12.032], [-1.95, 7.846, -11.974], [-0.012, 4.069, -11.449], [-7.648, 9.607, -11.569], [-7.607, 4.175, -11.504], [-3.786, 4.121, -11.475], [-9.52, 6.734, -9.555], [-5.719, 6.77, -9.564], [-1.89, 6.748, -9.55], [-1.91, 1.326, -9.512], [-0.005, 5.345, -9.49], [-7.609, 10.738, -9.527], [-7.601, 5.376, -9.505], [-3.823, 5.423, -9.495], [-1.909, 2.704, -7.612], [-9.52, 8.082, -7.634], [-1.902, 8.102, -7.624], [-5.711, 8.088, -7.632], [-0.001, 4.028, -7.599], [-7.617, 9.425, -7.624], [-7.617, 4.043, -7.615], [-3.807, 4.053, -7.629], [-5.713, 6.741, -5.731], [-1.903, 6.741, -5.734], [-9.523, 6.736, -5.731], [-1.906, 1.346, -5.724], [-7.617, 5.391, -5.703], [-3.81, 5.393, -5.704], [0.003, -0.001, -5.709], [-0.001, 5.391, -5.699], [-7.62, 4.041, -3.81], [-3.81, 4.041, -3.81], [-7.62, 9.429, -3.81], [0.0, 4.041, -3.81], [-5.715, 8.082, -3.81], [-5.715, 2.694, -3.81], [-9.525, 8.082, -3.81], [-1.905, 2.694, -3.81], [-5.715, 6.735, -1.905], [-1.905, 6.735, -1.905], [-9.525, 6.735, -1.905], [-1.905, 1.347, -1.905], [-7.62, 5.388, -1.905], [-3.81, 5.388, -1.905], [0.0, 0.0, -1.905], [0.0, 5.388, -1.905], [-7.62, 4.041, 0.0], [-3.81, 4.041, 0.0], [-7.62, 9.429, 0.0], [0.0, 4.041, 0.0], [-5.715, 8.082, 0.0], [-5.715, 2.694, 0.0], [-9.525, 8.082, 0.0], [-1.905, 2.694, 0.0], [-5.715, 6.735, 1.905], [-1.905, 6.735, 1.905], [-9.525, 6.735, 1.905], [-1.905, 1.347, 1.905], [-7.62, 5.388, 1.905], [-3.81, 5.388, 1.905], [0.0, 0.0, 1.905], [0.0, 5.388, 1.905], [-7.62, 4.041, 3.81], [-3.81, 4.041, 3.81], [-7.62, 9.429, 3.81], [0.0, 4.041, 3.81], [-5.715, 8.082, 3.81], [-5.715, 2.694, 3.81], [1.905, 2.694, 3.81], [-1.905, 2.694, 3.81], [-5.723, 6.738, 5.721], [-1.905, 6.733, 5.713], [-9.523, 6.732, 5.723], [-1.902, 1.344, 5.724], [-7.618, 5.375, 5.73], [-3.818, 5.397, 5.704], [0.008, -0.006, 5.716], [-0.002, 5.391, 5.705], [-7.625, 9.425, 7.623], [0.015, 4.031, 7.61], [-7.626, 4.035, 7.644], [-3.82, 4.054, 7.614], [-1.916, 2.735, 7.587], [-9.51, 8.061, 7.638], [-1.913, 8.082, 7.614], [-5.716, 8.065, 7.642], [-7.6, 10.693, 9.571], [-0.03, 5.357, 9.505], [-9.517, 6.698, 9.538], [-1.903, 1.336, 9.502], [-3.831, 5.418, 9.509], [-7.599, 5.295, 9.63], [-1.898, 6.728, 9.513], [-5.744, 6.741, 9.557], [-7.62, 9.509, 11.533], [-5.756, 2.735, 11.399], [-5.699, 8.193, 11.4], [0.056, 4.11, 11.471], [-3.882, 4.168, 11.454], [-7.607, 4.073, 11.579], [-9.431, 7.77, 11.944], [-1.951, 2.662, 11.671], [-1.492, 6.493, 13.621], [3.347, 5.829, 15.354], [-5.658, 6.939, 13.864], [-3.348, 7.778, 15.384], [-1.97, 4.384, 15.537], [-9.84, 7.396, 16.464], [-7.423, 8.493, 15.472], [1.184, 7.26, 14.316], [-6.519, 5.072, 15.871], [-8.443, 5.48, 18.105], [0.004, 4.073, 17.615], [-3.015, 7.259, 18.264], [2.027, 6.12, 17.933], [-4.16, 4.698, 17.457], [-6.257, 8.508, 18.112], [-6.044, 6.064, 19.824], [-8.223, 9.711, 19.905], [0.004, 7.824, 19.247], [-9.871, 7.235, 20.218], [-1.532, 4.887, 20.0], [-3.936, 8.488, 20.882], [-3.394, 5.996, 22.448], [-6.247, 10.045, 22.181], [-0.968, 2.453, 21.732], [-7.691, 6.881, 22.378], [1.024, 5.45, 21.783], [-1.084, 8.879, 21.871]]}, "structure_relaxed_in_r2scan": {"lattice_angstrom": [[3.81, 5.388, 0.0], [-11.43, 5.388, 0.0], [-0.505, -1.417, 39.253]], "species": ["Sn", "Sn", "Sn", "Sn", "Sn", "Sn", "Sn", "Sn", "Sn", "Sn", "Sn", "S", "S", "S", "S", "S", "S", "S", "S", "Zn", "Zn", "Zn", "Zn", "Zn", "Zn", "Zn", "Zn", "S", "S", "S", "S", "S", "S", "S", "S", "Zn", "Zn", "Zn", "Zn", "S", "S", "S", "S", "Zn", "Zn", "Zn", "Zn", "S", "S", "S", "S", "Zn", "Zn", "Zn", "Zn", "S", "S", "S", "S", "Zn", "Zn", "Zn", "Zn", "S", "S", "S", "S", "Zn", "Zn", "Zn", "Zn", "S", "S", "S", "S", "Zn", "Zn", "Zn", "Zn", "S", "S", "S", "S", "Zn", "Zn", "Zn", "Zn", "S", "S", "S", "S", "Zn", "Zn", "Zn", "Zn", "Zn", "Zn", "S", "S", "Zn", "Zn", "S", "S", "S", "Zn", "Zn", "S", "S", "S", "Sn", "Sn", "Sn", "Sn", "Sn", "Sn", "Sn", "Sn", "Sn", "Sn", "Sn", "Sn", "Sn", "Sn", "Sn", "Sn", "Sn", "Sn", "Sn", "Sn", "Sn", "Sn", "Sn", "Sn", "Sn", "Sn", "Sn", "Sn", "Sn"], "cartesian_positions_angstrom": [[-0.595, 4.955, -14.846], [2.44, 4.754, -14.995], [-6.51, 6.21, -15.187], [-4.722, 9.271, -15.217], [0.026, 1.946, -14.966], [-4.163, 2.669, -15.354], [-3.679, 5.283, -14.093], [-9.488, 7.876, -12.002], [-1.888, 2.366, -11.932], [-5.713, 7.979, -12.039], [-1.937, 7.857, -11.993], [-0.01, 4.08, -11.467], [-7.625, 9.632, -11.55], [-7.574, 4.197, -11.517], [-3.8, 4.125, -11.457], [-9.502, 6.744, -9.545], [-5.703, 6.78, -9.556], [-1.879, 6.745, -9.55], [-1.902, 1.317, -9.492], [0.003, 5.326, -9.508], [-7.587, 10.745, -9.515], [-7.586, 5.383, -9.516], [-3.814, 5.422, -9.496], [-1.905, 2.698, -7.614], [-9.513, 8.081, -7.635], [-1.894, 8.095, -7.636], [-5.701, 8.088, -7.634], [0.003, 4.027, -7.595], [-7.609, 9.426, -7.61], [-7.606, 4.047, -7.616], [-3.801, 4.053, -7.619], [-5.708, 6.741, -5.722], [-1.9, 6.743, -5.728], [-9.518, 6.737, -5.722], [-1.904, 1.346, -5.714], [-7.612, 5.392, -5.71], [-3.806, 5.395, -5.707], [0.006, 0.003, -5.71], [0.001, 5.392, -5.704], [-7.62, 4.041, -3.81], [-3.81, 4.041, -3.81], [-7.62, 9.429, -3.81], [0.0, 4.041, -3.81], [-5.715, 8.082, -3.81], [-5.715, 2.694, -3.81], [-9.525, 8.082, -3.81], [-1.905, 2.694, -3.81], [-5.715, 6.735, -1.905], [-1.905, 6.735, -1.905], [-9.525, 6.735, -1.905], [-1.905, 1.347, -1.905], [-7.62, 5.388, -1.905], [-3.81, 5.388, -1.905], [0.0, 0.0, -1.905], [0.0, 5.388, -1.905], [-7.62, 4.041, 0.0], [-3.81, 4.041, 0.0], [-7.62, 9.429, 0.0], [0.0, 4.041, 0.0], [-5.715, 8.082, 0.0], [-5.715, 2.694, 0.0], [-9.525, 8.082, 0.0], [-1.905, 2.694, 0.0], [-5.715, 6.735, 1.905], [-1.905, 6.735, 1.905], [-9.525, 6.735, 1.905], [-1.905, 1.347, 1.905], [-7.62, 5.388, 1.905], [-3.81, 5.388, 1.905], [0.0, 0.0, 1.905], [0.0, 5.388, 1.905], [-7.62, 4.041, 3.81], [-3.81, 4.041, 3.81], [-7.62, 9.429, 3.81], [0.0, 4.041, 3.81], [-5.715, 8.082, 3.81], [-5.715, 2.694, 3.81], [1.905, 2.694, 3.81], [-1.905, 2.694, 3.81], [-5.719, 6.729, 5.711], [-1.904, 6.725, 5.708], [-9.521, 6.726, 5.715], [-1.903, 1.34, 5.716], [-7.618, 5.369, 5.737], [-3.816, 5.386, 5.717], [0.006, -0.008, 5.723], [-0.001, 5.384, 5.716], [-7.619, 9.41, 7.617], [0.013, 4.014, 7.61], [-7.62, 4.018, 7.636], [-3.82, 4.034, 7.615], [-1.916, 2.714, 7.598], [-9.507, 8.051, 7.639], [-1.912, 8.062, 7.623], [-5.711, 8.051, 7.637], [-7.604, 10.675, 9.57], [-0.03, 5.326, 9.522], [-9.506, 6.669, 9.52], [-1.906, 1.311, 9.5], [-3.825, 5.378, 9.533], [-7.587, 5.268, 9.63], [-1.9, 6.699, 9.513], [-5.734, 6.712, 9.535], [-7.605, 9.493, 11.535], [-5.757, 2.681, 11.421], [-5.686, 8.168, 11.371], [0.052, 4.063, 11.48], [-3.884, 4.124, 11.477], [-7.596, 4.048, 11.578], [-9.416, 7.743, 11.924], [-1.956, 2.602, 11.712], [-1.513, 6.371, 13.629], [3.466, 5.885, 15.356], [-5.635, 6.814, 13.773], [-3.373, 7.676, 15.354], [-1.98, 4.276, 15.57], [-9.705, 7.62, 16.217], [-7.167, 8.597, 15.396], [1.153, 7.144, 14.389], [-6.528, 4.976, 15.777], [-8.44, 5.655, 17.967], [0.058, 4.093, 17.695], [-3.364, 7.181, 18.211], [2.204, 6.235, 17.992], [-4.21, 4.498, 17.459], [-6.2, 8.567, 18.113], [-6.198, 6.105, 19.856], [-8.188, 9.706, 19.964], [0.296, 7.931, 19.514], [-10.336, 7.378, 19.804], [-1.424, 5.394, 19.97], [-3.964, 8.724, 20.827], [-3.349, 6.198, 22.358], [-6.229, 10.221, 22.254], [-1.243, 2.561, 21.651], [-7.842, 7.146, 22.335], [1.039, 5.202, 22.018], [-1.169, 9.044, 21.971]]}}, {"contact_face": "(101)", "contact_strains_percent": [5.5, -1.1], "area_angstrom2": 82.1, "formula": "S56Sn38Zn51", "electron_barrier_eV": 1.51, "hole_barrier_eV": 1.85, "interface_energy_J_per_m2": 0.5, "rough_electron_barriers_at_the_semiconductors_upper_and_lower_faces_from_the_field_in_its_middle_eV": [1.43, 1.59], "k_mesh": [4, 4, 1], "largest_force_eV_per_angstrom": 0.115, "relaxation_settled": true, "thickest_mixed_layer_angstrom": 0.0, "contact_atoms": 38, "contact_atoms_over_3.6_angstrom_from_the_semiconductors": 30, "structure_from_the_learned_potential": {"lattice_angstrom": [[7.62, 5.388, 0.0], [-7.62, 5.388, 0.0], [-0.328, 2.281, 40.288]], "species": ["Sn", "Sn", "Sn", "Sn", "Sn", "Sn", "Sn", "Sn", "Sn", "Sn", "S", "S", "S", "Zn", "S", "Zn", "Zn", "S", "S", "S", "Zn", "Zn", "Zn", "Zn", "S", "Zn", "Zn", "Zn", "Zn", "S", "S", "S", "S", "S", "S", "S", "S", "Zn", "Zn", "Zn", "Zn", "S", "S", "S", "S", "Zn", "Zn", "Zn", "Zn", "S", "S", "S", "S", "Zn", "Zn", "Zn", "Zn", "S", "S", "S", "S", "Zn", "Zn", "Zn", "Zn", "S", "S", "S", "S", "Zn", "Zn", "Zn", "Zn", "S", "S", "S", "S", "Zn", "Zn", "Zn", "Zn", "S", "S", "S", "S", "Zn", "Zn", "Zn", "Zn", "S", "S", "S", "S", "Zn", "Zn", "Zn", "Zn", "Zn", "Zn", "Zn", "Zn", "S", "S", "S", "S", "S", "S", "S", "Zn", "S", "Zn", "Zn", "Zn", "S", "S", "S", "S", "Sn", "Sn", "Sn", "Sn", "Sn", "Sn", "Sn", "Sn", "Sn", "Sn", "Sn", "Sn", "Sn", "Sn", "Sn", "Sn", "Sn", "Sn", "Sn", "Sn", "Sn", "Sn", "Sn", "Sn", "Sn", "Sn", "Sn", "Sn"], "cartesian_positions_angstrom": [[1.275, 8.348, -15.309], [-4.12, 5.139, -15.444], [5.069, 6.211, -14.87], [1.293, 3.973, -15.017], [-1.58, 7.211, -15.446], [0.017, 10.576, -13.897], [-1.649, 3.734, -14.696], [-5.399, 6.993, -13.66], [2.416, 6.248, -13.573], [-2.064, 7.771, -11.954], [-3.819, 4.12, -11.544], [0.013, 4.124, -11.494], [0.029, 9.375, -11.533], [2.046, 7.999, -11.496], [3.813, 4.195, -11.474], [1.928, 2.826, -11.325], [-1.907, 3.064, -11.022], [-5.715, 6.734, -9.529], [5.738, 6.73, -9.522], [1.915, 6.747, -9.524], [0.017, 10.763, -9.584], [-3.843, 5.341, -9.574], [0.021, 5.381, -9.556], [3.821, 5.391, -9.51], [-1.923, 6.728, -9.533], [1.895, 2.686, -7.612], [1.911, 8.087, -7.62], [-1.89, 2.694, -7.591], [-1.911, 8.097, -7.629], [0.001, 9.436, -7.66], [0.003, 4.053, -7.624], [-3.8, 4.04, -7.629], [3.802, 4.042, -7.616], [1.902, 6.741, -5.719], [-1.903, 6.742, -5.729], [-1.903, 1.336, -5.71], [1.906, 1.341, -5.715], [-3.804, 5.386, -5.717], [0.004, -0.011, -5.724], [0.0, 5.391, -5.71], [3.803, 5.388, -5.708], [-3.81, 4.041, -3.81], [0.0, 9.429, -3.81], [0.0, 4.041, -3.81], [3.81, 4.041, -3.81], [-1.905, 8.082, -3.81], [1.905, 2.694, -3.81], [1.905, 8.082, -3.81], [-1.905, 2.694, -3.81], [-1.905, 6.735, -1.905], [1.905, 1.347, -1.905], [1.905, 6.735, -1.905], [-1.905, 1.347, -1.905], [0.0, 0.0, -1.905], [3.81, 5.388, -1.905], [-3.81, 5.388, -1.905], [0.0, 5.388, -1.905], [0.0, 9.429, 0.0], [3.81, 4.041, 0.0], [-3.81, 4.041, 0.0], [0.0, 4.041, 0.0], [1.905, 2.694, 0.0], [-1.905, 2.694, 0.0], [-1.905, 8.082, 0.0], [1.905, 8.082, 0.0], [1.905, 1.347, 1.905], [-1.905, 1.347, 1.905], [-1.905, 6.735, 1.905], [1.905, 6.735, 1.905], [3.81, 5.388, 1.905], [0.0, 5.388, 1.905], [-7.62, 5.388, 1.905], [-3.81, 5.388, 1.905], [3.81, 4.041, 3.81], [0.0, 4.041, 3.81], [0.0, 9.429, 3.81], [-3.81, 4.041, 3.81], [-1.905, 2.694, 3.81], [1.905, 8.082, 3.81], [1.905, 2.694, 3.81], [-1.905, 8.082, 3.81], [-1.906, 1.343, 5.714], [1.904, 6.732, 5.716], [1.9, 1.347, 5.717], [-1.908, 6.735, 5.719], [-0.003, 5.388, 5.712], [-3.813, 5.39, 5.709], [3.808, 5.385, 5.714], [-0.002, -0.003, 5.714], [-0.007, 4.042, 7.63], [3.806, 4.041, 7.634], [-0.002, 9.427, 7.632], [-3.814, 4.041, 7.622], [1.9, 2.696, 7.614], [1.903, 8.08, 7.613], [-1.91, 2.692, 7.609], [-1.908, 8.083, 7.618], [-0.006, 5.402, 9.521], [-0.003, 10.774, 9.533], [3.807, 5.379, 9.543], [-3.817, 5.397, 9.515], [-5.722, 6.733, 9.52], [5.71, 6.722, 9.51], [1.904, 6.726, 9.522], [-1.912, 6.736, 9.533], [-0.0, 4.027, 11.426], [-0.006, 9.423, 11.442], [3.809, 4.042, 11.467], [-1.922, 2.654, 11.408], [-3.818, 4.034, 11.411], [1.921, 2.65, 11.436], [-1.911, 8.055, 11.443], [1.896, 8.052, 11.419], [5.707, 6.868, 13.405], [-5.713, 6.838, 13.424], [-1.907, 6.842, 13.451], [1.899, 6.861, 13.431], [0.012, 5.186, 13.779], [-0.017, 10.576, 13.868], [3.817, 5.198, 13.913], [-3.829, 5.13, 13.846], [0.538, 3.944, 16.652], [4.422, 6.739, 16.965], [3.378, 2.923, 17.255], [-4.984, 5.434, 17.041], [-1.242, 8.098, 16.946], [-2.319, 4.096, 17.621], [-8.042, 5.574, 17.338], [1.391, 6.696, 17.368], [-5.565, 3.636, 19.359], [0.124, 2.433, 19.542], [-1.742, 6.466, 19.491], [3.92, 4.972, 19.436], [-4.703, 6.729, 19.997], [1.012, 5.407, 20.154], [-0.877, 9.438, 19.975], [-2.886, 2.437, 20.194], [1.552, 7.122, 22.537], [-0.413, 0.613, 22.306], [-2.281, 4.64, 22.816], [3.466, 3.454, 22.234], [-5.226, 4.603, 22.286], [0.45, 3.481, 22.526], [-1.427, 7.531, 22.568], [4.382, 6.296, 23.264]]}, "structure_relaxed_in_r2scan": {"lattice_angstrom": [[7.62, 5.388, 0.0], [-7.62, 5.388, 0.0], [-0.285, 2.363, 40.357]], "species": ["Sn", "Sn", "Sn", "Sn", "Sn", "Sn", "Sn", "Sn", "Sn", "Sn", "S", "S", "S", "Zn", "S", "Zn", "Zn", "S", "S", "S", "Zn", "Zn", "Zn", "Zn", "S", "Zn", "Zn", "Zn", "Zn", "S", "S", "S", "S", "S", "S", "S", "S", "Zn", "Zn", "Zn", "Zn", "S", "S", "S", "S", "Zn", "Zn", "Zn", "Zn", "S", "S", "S", "S", "Zn", "Zn", "Zn", "Zn", "S", "S", "S", "S", "Zn", "Zn", "Zn", "Zn", "S", "S", "S", "S", "Zn", "Zn", "Zn", "Zn", "S", "S", "S", "S", "Zn", "Zn", "Zn", "Zn", "S", "S", "S", "S", "Zn", "Zn", "Zn", "Zn", "S", "S", "S", "S", "Zn", "Zn", "Zn", "Zn", "Zn", "Zn", "Zn", "Zn", "S", "S", "S", "S", "S", "S", "S", "Zn", "S", "Zn", "Zn", "Zn", "S", "S", "S", "S", "Sn", "Sn", "Sn", "Sn", "Sn", "Sn", "Sn", "Sn", "Sn", "Sn", "Sn", "Sn", "Sn", "Sn", "Sn", "Sn", "Sn", "Sn", "Sn", "Sn", "Sn", "Sn", "Sn", "Sn", "Sn", "Sn", "Sn", "Sn"], "cartesian_positions_angstrom": [[1.244, 8.423, -15.36], [-4.101, 5.173, -15.436], [5.012, 6.155, -14.914], [1.29, 4.004, -15.037], [-1.512, 7.132, -15.535], [-0.042, 10.589, -13.848], [-1.645, 3.639, -14.762], [-5.431, 6.996, -13.664], [2.374, 6.303, -13.599], [-2.059, 7.764, -11.908], [-3.812, 4.124, -11.538], [0.025, 4.13, -11.498], [0.029, 9.369, -11.503], [2.057, 8.004, -11.477], [3.826, 4.204, -11.465], [1.944, 2.83, -11.32], [-1.896, 3.061, -11.037], [-5.709, 6.736, -9.515], [5.74, 6.736, -9.522], [1.912, 6.746, -9.511], [0.02, 10.77, -9.585], [-3.842, 5.338, -9.569], [0.026, 5.376, -9.559], [3.822, 5.394, -9.511], [-1.918, 6.717, -9.497], [1.9, 2.687, -7.611], [1.908, 8.09, -7.619], [-1.887, 2.693, -7.596], [-1.909, 8.102, -7.622], [0.001, 9.439, -7.651], [0.006, 4.05, -7.616], [-3.8, 4.035, -7.619], [3.804, 4.045, -7.608], [1.902, 6.741, -5.712], [-1.902, 6.742, -5.717], [-1.902, 1.339, -5.706], [1.907, 1.34, -5.707], [-3.803, 5.388, -5.722], [0.004, -0.008, -5.728], [0.0, 5.392, -5.716], [3.803, 5.391, -5.712], [-3.81, 4.041, -3.81], [0.0, 9.429, -3.81], [0.0, 4.041, -3.81], [3.81, 4.041, -3.81], [-1.905, 8.082, -3.81], [1.905, 2.694, -3.81], [1.905, 8.082, -3.81], [-1.905, 2.694, -3.81], [-1.905, 6.735, -1.905], [1.905, 1.347, -1.905], [1.905, 6.735, -1.905], [-1.905, 1.347, -1.905], [0.0, 0.0, -1.905], [3.81, 5.388, -1.905], [-3.81, 5.388, -1.905], [0.0, 5.388, -1.905], [0.0, 9.429, 0.0], [3.81, 4.041, 0.0], [-3.81, 4.041, 0.0], [0.0, 4.041, 0.0], [1.905, 2.694, 0.0], [-1.905, 2.694, 0.0], [-1.905, 8.082, 0.0], [1.905, 8.082, 0.0], [1.905, 1.347, 1.905], [-1.905, 1.347, 1.905], [-1.905, 6.735, 1.905], [1.905, 6.735, 1.905], [3.81, 5.388, 1.905], [0.0, 5.388, 1.905], [-7.62, 5.388, 1.905], [-3.81, 5.388, 1.905], [3.81, 4.041, 3.81], [0.0, 4.041, 3.81], [0.0, 9.429, 3.81], [-3.81, 4.041, 3.81], [-1.905, 2.694, 3.81], [1.905, 8.082, 3.81], [1.905, 2.694, 3.81], [-1.905, 8.082, 3.81], [-1.907, 1.344, 5.71], [1.904, 6.735, 5.713], [1.902, 1.348, 5.714], [-1.907, 6.739, 5.717], [-0.003, 5.391, 5.71], [-3.811, 5.392, 5.71], [3.808, 5.386, 5.717], [-0.001, -0.001, 5.715], [-0.006, 4.045, 7.612], [3.806, 4.044, 7.626], [-0.0, 9.431, 7.621], [-3.811, 4.045, 7.613], [1.9, 2.701, 7.615], [1.905, 8.086, 7.614], [-1.909, 2.697, 7.607], [-1.908, 8.089, 7.621], [-0.006, 5.406, 9.507], [-0.0, 10.779, 9.531], [3.804, 5.383, 9.544], [-3.815, 5.398, 9.516], [-5.718, 6.739, 9.516], [5.71, 6.725, 9.5], [1.904, 6.734, 9.513], [-1.912, 6.744, 9.528], [0.0, 4.034, 11.388], [-0.005, 9.429, 11.429], [3.806, 4.062, 11.461], [-1.919, 2.667, 11.394], [-3.818, 4.043, 11.405], [1.922, 2.663, 11.433], [-1.921, 8.064, 11.448], [1.902, 8.054, 11.424], [5.724, 6.898, 13.394], [-5.704, 6.866, 13.428], [-1.916, 6.878, 13.453], [1.896, 6.875, 13.431], [-0.012, 5.179, 13.773], [-0.006, 10.602, 13.844], [3.829, 5.238, 13.92], [-3.816, 5.161, 13.851], [0.536, 3.904, 16.906], [4.413, 6.692, 16.985], [3.363, 2.864, 17.267], [-5.007, 5.367, 17.131], [-1.249, 8.082, 17.209], [-2.382, 4.035, 17.669], [-8.07, 5.555, 17.273], [1.387, 6.761, 17.277], [-5.571, 3.466, 19.416], [0.097, 2.321, 19.475], [-1.769, 6.331, 19.637], [3.958, 4.889, 19.423], [-4.717, 6.769, 20.012], [1.071, 5.476, 20.055], [-0.838, 9.474, 20.049], [-2.846, 2.399, 20.217], [1.548, 7.159, 22.549], [-0.389, 0.64, 22.347], [-2.285, 4.647, 22.794], [3.44, 3.451, 22.271], [-5.233, 4.648, 22.239], [0.433, 3.53, 22.335], [-1.406, 7.571, 22.523], [4.373, 6.281, 23.237]]}}], "notes_on_the_results": {"notes": ["in cells 1, 2, 3 and 4 the two interfaces together are rich in the semiconductor's anions, as the search could choose among a face's endings and add atoms; a real contact with fewer to draw on could have another barrier", "in 1 of its 4 cells the two crystals have mixed, so the interface isn't abrupt: the barrier there is that of the mixed layer found, and not of the contact's own crystal and face, and the interface energy includes the heat of that reaction, as far as this thin cell and short search let it go", "the search could add or remove atoms at the chemical potentials given, as if from a reservoir, and the interface energy includes what that gained; had the two crystals been their only source, with pure elements left over, the same cells would give 1.13 J/m², or less if those elements reacted in turn", "the calculated gap is 0.2 to 0.4 eV narrower than the measured one"]}, "run_times": ["structure search with the learned potential PET-MAD, 7 runs (138 to 188 atoms): 395 to 774 s each on 16 vCPUs (AMD EPYC, Intel Xeon).", "r²SCAN relaxation in our DFT code, 4 runs (138 to 146 atoms): 145 to 565 s each on 16 vCPUs (AMD EPYC, Intel Xeon).", "r²SCAN single point in our DFT code (143 atoms): 470 s on 16 vCPUs (AMD EPYC).", "r²SCAN single point in our DFT code, 3 runs (138 to 146 atoms): 160 to 251 s each on 16 vCPUs (AMD EPYC, Intel Xeon)."]}